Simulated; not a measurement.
{"formula": "Ba2Sr(BO3)2", "space_group": "C2/m", "property": "electronic permittivity and Born charges", "method": {"name": "HSE06 perturbation theory, with the ions held, on the structure from r²SCAN", "program": "dft", "known_error": "In our tests of HSE06 on 19 crystals without moments, the electronic permittivity was typically 2% from the measured one, and at worst 35% too low."}, "notes": ["The indices and the reflectance, at normal incidence, hold well below the gap and above the vibrations, and the polarisability is by Clausius and Mossotti's relation. A single permittivity is a mean over directions, and the single index and the reflectance follow from the mean electronic permittivity. The principal indices are listed lowest first, and the birefringence is their spread.", "Tensors have x along a and y in the plane of a and b, and a Born tensor is that of the atom at its site's listed position, with a row for each direction of the field. An element's sites are numbered in the structure's order.", "The structure's stability wasn't tested in HSE06.", "The remaining notes are on the crystal's structure and ground state.", "The gap in r²SCAN is typically 20 to 30% too narrow, by our tests."], "structure": {"cell": {"a": 9.827, "b": 5.492, "c": 6.896, "beta": 119.61}, "sites": [["Ba", "4i", 0.2063, 0, 0.683], ["Sr", "2a", 0, 0, 0], ["B", "4i", 0.4485, 0, 0.2555], ["O", "4i", 0.2882, 0, 0.1666], ["O", "8j", 0.0303, 0.2825, 0.2946]], "relaxed_in": "r²SCAN", "starting_structure": "a calculated one, made by putting other elements into a structure from the Materials Project or the Crystallography Open Database and relaxing it with the learned potential PET-OMat"}, "values": {"electronic_permittivity": 3.06, "refractive_index": 1.75, "principal_refractive_indices": [1.687, 1.771, 1.785], "birefringence": 0.098, "reflectance_below_the_gap": 0.074, "electronic_polarisability_Å3_per_formula_unit": 15.7, "electronic_permittivity_tensor": [[3.17, 0, 0.08], [0, 3.14, 0], [0.08, 0, 2.87]], "born_charges_e": [{"site": "Ba", "mean": 2.68, "tensor": [[2.81, 0, 0], [0, 2.79, 0], [-0.02, 0, 2.45]]}, {"site": "Sr", "mean": 2.56, "tensor": [[2.73, 0, -0.1], [0, 2.35, 0], [0.01, 0, 2.6]]}, {"site": "B", "mean": 1.99, "tensor": [[2.41, 0, 0.77], [0, 2.75, 0], [0.81, 0, 0.8]]}, {"site": "O1", "mean": -1.94, "tensor": [[-2.5, 0, -0.59], [0, -1.75, 0], [-0.57, 0, -1.57]]}, {"site": "O2", "mean": -2.01, "tensor": [[-2.04, 0.28, -0.07], [0.26, -2.48, 0.14], [-0.11, 0.14, -1.49]]}]}, "ground_state": {"method": "r²SCAN", "program": "dft", "energy_above_hull_meV_per_atom": 0, "magnetic_order": "none"}, "run_times": {"this_property": ["HSE06 single point (11 atoms, 16 k-points): 4 s on 16 vCPUs (AMD EPYC).", "HSE06 DFPT permittivity and Born charges with their ground state (11 atoms, 16 k-points, further k-points of its own for the field's response): 29 s on 16 vCPUs (Intel Xeon).", "Together these used 8.8 vCPU-minutes."]}}